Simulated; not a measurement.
{"formula": "NaCu2HgF8", "space_group": "I422", "property": "a calculation that gave no result", "of": {"calculation": "magnetocrystalline anisotropy", "settings": {"functional": "r2SCAN", "self-consistent": false}}, "method": {"name": "magnetocrystalline anisotropy, for the crystal as relaxed in r²SCAN", "program": "dft"}, "notes": ["The remaining notes are on the crystal's structure and ground state.", "Without a U, r²SCAN can turn an insulating oxide or halide with moments into a metal.", "r²SCAN can give a metal moments that are too large, or that the real one lacks, and can choose the wrong order."], "structure": {"cell": {"a": 5.401, "c": 10.186}, "sites": [["Na", "2a", 0, 0, 0], ["Cu", "4d", 0, 0.5, 0.25], ["Hg", "2b", 0, 0, 0.5], ["F", "16k", 0.1707, 0.3279, 0.6259]], "relaxed_in": "r²SCAN", "starting_structure": "a calculated one, made by putting other elements into a structure from the Materials Project or the Crystallography Open Database and relaxing it with the learned potential PET-OMat"}, "ground_state": {"method": "r²SCAN", "program": "dft", "energy_above_hull_meV_per_atom": 31, "magnetic_order": "ferromagnetic"}, "notes_on_the_results": {"notes": ["The anisotropy is not settled, since the spins' response to spin–orbit coupling could not be solved.", "The remaining notes are on the crystal's structure and ground state.", "The ground state's Fermi level lies about 0.2 eV above a gap of about 0.6 eV, with 1 electron between them for every 12 atoms, and about 0.3 eV below a gap of about 0.9 eV, with 1 hole between them for every 12 atoms."]}, "run_times": {"this_calculation": ["r²SCAN single point with force-theorem magnetic anisotropy, stopped by an error (12 atoms, 245 k-points, spin-polarised): 38 s on 16 vCPUs (Intel Xeon)."]}}